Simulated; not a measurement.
{"material": "amorphous Zn₂₈Ga₂₇In₂₃Sn₂₂ oxide", "family": "amorphous oxide semiconductors", "design": {"base": "Sn", "second": "Zn", "second_percent": 28, "third": "In", "third_percent": 23, "fourth": "Ga", "fourth_percent": 27}, "nominal_atomic_percent": {"Ga": 10.93, "In": 9.31, "O": 59.51, "Sn": 8.91, "Zn": 11.34}, "method": "One cell of this glass, which learned potentials quenched from the melt and DFT then relaxed. One cell's values scatter about the glass's. Springs kept the hot anions from pairing. So fast a quench leaves more disorder than a real glass has, and the composition may really crystallise or unmix. VASP then calculated the cells in r²SCAN+rVV10 at one k-point, without spin. A learned potential proposes how the ions follow a strain or a field, and directions in which it slides are pinned. That can leave one cell's modulus a fifth too high. The moduli are Voigt's averages, an upper bound. Neighbours are counted within 1.32 times the cation's usual distance to its three nearest anions, and their means are over the cations. The mean bond length averages each kind of bond's median. The formation energy is from the elements' crystals and molecules, with no correction. The electrons' responses are plain r²SCAN's. The spectrum is of independent electrons on a finer mesh, with the empty bands raised by HSE06's shift. Tauc's line is fitted where α is 30,000 to 200,000 per cm, and no gap is given where it ends well below the cells' lowest transitions. The index is at 633 nm, from ε∞ in a finite field, with that spectrum's dispersion.", "check_against_measurements": {"summary": "Against measurements on dense films and bulk glasses of oxides and oxynitrides, this method's mean error, and its root-mean-square error in a change, were: density 1% low and 5% (45 cases); Young's modulus 18% low and 21% (29 cases); index 1% high and 3% (34 cases); dielectric constant κ 3% low and 37% (76 cases); Tauc gap 13% low and 23% (31 cases, and 1 with no value). Over amorphous materials of all sorts, they were 1% high and 2% for 50 bond lengths, and 1% high and 13% for 53 coordination numbers. No formation energy or thermal conductivity was compared.", "properties": {"density": {"bar": "met", "least_change_taken_as_resolved": "12%"}, "Young's modulus": {"bar": "missed, with an error in a change of 21% (23% among films), against a bar of 11% and 64% for predicting no change", "least_change_taken_as_resolved": "26%"}, "refractive index": {"bar": "missed, with an error in a change of 4.1% among films, against a bar of 3.5% and 19% for predicting no change", "least_change_taken_as_resolved": "7%"}, "dielectric constant κ": {"bar": "missed, with an error in a change of 37% (45% among films), against a bar of 15% and 90% for predicting no change", "least_change_taken_as_resolved": "57%"}, "mean bond length": {"bar": "missed, with an error in a change of 2.7% among films, against a bar of 2% and 22% for predicting no change", "least_change_taken_as_resolved": "4%"}, "mean coordination number": {"bar": "missed, with an error in a change of 13% (15% among films), against a bar of 10% and 69% for predicting no change", "least_change_taken_as_resolved": "17%"}}}, "atoms_in_the_cell": {"Ga": 11, "In": 9, "O": 57, "Sn": 8, "Zn": 11}, "density_g_per_cm3": 6.017, "youngs_modulus_gpa": 102.517, "mean_coordination": 4.821, "mean_bond_length_angstrom": 2.013, "formation_energy_ev_per_atom": -1.778, "bulk_modulus_gpa": 97.41, "shear_modulus_gpa": 38.698, "failures": [], "structure_from_the_learned_potential": {"cubic_cell_side_angstrom": 10.636, "positions_angstrom": {"Ga": [[1.07, 1.466, 3.84], [10.177, 8.107, 7.453], [0.082, 9.121, 4.558], [0.607, 8.265, 10.403], [7.556, 1.095, 0.475], [10.304, 0.333, 1.734], [7.818, 10.031, 8.368], [3.098, 10.348, 4.615], [0.329, 3.663, 9.036], [5.556, 3.56, 8.237], [8.356, 2.618, 9.056]], "In": [[4.787, 7.782, 2.988], [5.526, 9.326, 0.051], [3.217, 9.273, 8.108], [2.125, 7.16, 5.213], [5.567, 4.289, 1.201], [7.533, 8.314, 5.494], [8.794, 1.134, 4.969], [2.16, 3.664, 0.766], [2.641, 5.586, 8.013]], "O": [[6.695, 5.096, 5.392], [1.588, 7.329, 1.143], [7.833, 5.636, 9.226], [4.798, 2.007, 7.586], [1.774, 0.291, 8.242], [9.924, 4.575, 7.804], [6.627, 6.925, 7.187], [6.8, 9.993, 6.793], [3.866, 3.367, 2.03], [2.91, 5.224, 10.04], [0.357, 7.219, 4.039], [1.466, 5.505, 6.262], [9.534, 4.875, 2.454], [3.679, 10.445, 6.403], [9.154, 4.543, 5.34], [6.915, 1.812, 5.234], [0.69, 10.006, 0.321], [4.892, 7.558, 9.625], [3.771, 8.796, 1.285], [9.638, 7.373, 1.048], [10.09, 2.023, 6.302], [5.61, 7.823, 4.866], [4.473, 10.439, 9.323], [4.284, 2.905, 4.931], [3.483, 7.321, 6.924], [2.234, 7.949, 9.37], [1.132, 0.119, 5.148], [8.957, 9.706, 4.822], [7.356, 3.496, 7.754], [1.757, 4.902, 2.485], [6.801, 4.105, 2.865], [0.315, 9.59, 2.786], [8.132, 2.856, 0.334], [7.362, 8.872, 9.7], [1.457, 3.133, 4.586], [5.007, 10.631, 4.316], [6.34, 8.952, 2.03], [0.151, 4.562, 10.625], [9.532, 9.839, 7.742], [2.667, 2.192, 10.025], [4.585, 4.894, 7.458], [8.059, 7.268, 3.584], [0.866, 8.535, 6.272], [10.113, 2.056, 9.114], [5.795, 0.874, 0.966], [7.459, 0.99, 9.225], [2.96, 8.612, 3.914], [0.548, 1.963, 1.157], [2.571, 0.7, 3.061], [3.777, 5.839, 4.47], [8.552, 10.531, 1.396], [10.337, 7.368, 9.09], [9.017, 7.099, 6.461], [4.738, 6.198, 1.558], [9.921, 1.589, 3.291], [1.691, 3.462, 7.776], [5.415, 3.312, 10.047]], "Sn": [[3.127, 4.025, 3.803], [0.295, 3.869, 6.117], [8.139, 5.367, 7.142], [5.087, 6.296, 6.065], [3.403, 7.02, 0.199], [5.463, 0.738, 6.151], [8.116, 5.326, 3.8], [0.294, 6.327, 2.293]], "Zn": [[6.659, 7.123, 9.132], [1.072, 0.972, 9.963], [9.383, 6.055, 10.188], [0.325, 0.416, 7.026], [2.142, 9.527, 2.071], [6.039, 3.386, 4.541], [8.247, 8.487, 1.926], [5.668, 0.153, 2.661], [4.48, 1.528, 10.216], [2.882, 1.871, 7.95], [9.753, 3.277, 1.356]]}}, "structure_relaxed_by_dft": {"cubic_cell_side_angstrom": 10.653, "positions_angstrom": {"Ga": [[1.064, 1.479, 3.829], [10.199, 8.106, 7.458], [0.081, 9.137, 4.564], [0.6, 8.28, 10.426], [7.559, 1.102, 0.479], [10.324, 0.337, 1.728], [7.841, 10.042, 8.392], [3.098, 10.366, 4.618], [0.322, 3.674, 9.054], [5.566, 3.559, 8.241], [8.367, 2.631, 9.079]], "In": [[4.804, 7.797, 2.996], [5.535, 9.346, 0.056], [3.206, 9.297, 8.119], [2.133, 7.167, 5.22], [5.583, 4.301, 1.2], [7.547, 8.332, 5.495], [8.804, 1.145, 4.987], [2.164, 3.675, 0.765], [2.652, 5.57, 8.016]], "O": [[6.706, 5.104, 5.405], [1.595, 7.35, 1.157], [7.849, 5.633, 9.243], [4.804, 2.001, 7.593], [1.779, 0.296, 8.247], [9.94, 4.587, 7.81], [6.637, 6.923, 7.212], [6.82, 10.008, 6.806], [3.876, 3.389, 2.026], [2.896, 5.243, 10.055], [0.358, 7.228, 4.048], [1.466, 5.512, 6.264], [9.557, 4.888, 2.474], [3.689, 10.443, 6.411], [9.171, 4.542, 5.345], [6.922, 1.817, 5.26], [0.685, 10.032, 0.318], [4.906, 7.566, 9.662], [3.786, 8.809, 1.291], [9.662, 7.39, 1.044], [10.113, 2.028, 6.315], [5.625, 7.834, 4.876], [4.479, 10.449, 9.336], [4.278, 2.911, 4.929], [3.489, 7.325, 6.938], [2.24, 7.989, 9.402], [1.134, 0.124, 5.146], [8.971, 9.729, 4.837], [7.374, 3.498, 7.756], [1.762, 4.918, 2.489], [6.811, 4.125, 2.871], [0.307, 9.601, 2.785], [8.143, 2.869, 0.347], [7.376, 8.879, 9.726], [1.454, 3.148, 4.587], [5.017, 10.648, 4.324], [6.352, 8.971, 2.039], [0.157, 4.572, 0.002], [9.558, 9.847, 7.762], [2.674, 2.208, 10.037], [4.583, 4.886, 7.45], [8.064, 7.281, 3.581], [0.881, 8.551, 6.281], [10.13, 2.057, 9.145], [5.792, 0.877, 0.964], [7.472, 0.994, 9.24], [2.968, 8.619, 3.918], [0.57, 1.982, 1.183], [2.57, 0.699, 3.052], [3.787, 5.845, 4.48], [8.566, 10.547, 1.393], [10.368, 7.358, 9.098], [9.029, 7.103, 6.458], [4.735, 6.203, 1.571], [9.916, 1.597, 3.295], [1.692, 3.473, 7.786], [5.425, 3.324, 10.058]], "Sn": [[3.131, 4.038, 3.801], [0.294, 3.877, 6.122], [8.148, 5.372, 7.155], [5.096, 6.31, 6.076], [3.403, 7.035, 0.202], [5.472, 0.725, 6.165], [8.13, 5.338, 3.814], [0.297, 6.34, 2.299]], "Zn": [[6.669, 7.124, 9.159], [1.088, 0.977, 9.98], [9.402, 6.062, 10.208], [0.331, 0.408, 7.029], [2.145, 9.528, 2.068], [6.047, 3.385, 4.55], [8.264, 8.513, 1.924], [5.678, 0.152, 2.664], [4.487, 1.532, 10.217], [2.884, 1.884, 7.969], [9.766, 3.282, 1.384]]}}, "run_times": ["melt and quench on the learned potential PET-MAD-S 1.6 (with VASP's single points, to correct its pressure), 6 runs (96 to 101 atoms): 3,617 to 6,179 s each on 16 vCPUs (AMD EPYC).", "r²SCAN+rVV10 relaxation in VASP, 6 runs (96 to 101 atoms): 864 to 4,588 s each on 16 vCPUs (AMD EPYC, Intel Xeon).", "r²SCAN response to a field in VASP, 4 runs (99 to 101 atoms): 2,918 to 3,913 s each on 16 vCPUs (AMD EPYC).", "r²SCAN+rVV10 force constants in VASP, 4 runs (99 to 101 atoms): 1,774 to 4,853 s each on 16 vCPUs (AMD EPYC, Intel Xeon).", "r²SCAN+rVV10 elastic constants in VASP, 6 runs (96 to 101 atoms): 2,206 to 4,125 s each on 16 vCPUs (AMD EPYC, Intel Xeon).", "HSE06 levels in VASP, 4 runs (99 to 101 atoms): 156 to 409 s each on 16 vCPUs (AMD EPYC, Intel Xeon).", "r²SCAN optical spectrum in VASP, 4 runs (99 to 101 atoms): 1,225 to 2,374 s each on 16 vCPUs (AMD EPYC, Intel Xeon)."]}